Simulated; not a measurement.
{"formula": "Ag2TeS3", "space_group": "Cc", "property": "point defect", "of": {"defect": "interstitial H"}, "method": {"name": "r²SCAN supercell at one k-point, searched from several starting structures in PBEsol, corrected for its size, and set against HSE06's band edges", "program": "VASP 6.6.1, with our DFT code for the band edges and the permittivity, and pydefect 0.10.1 for the correction"}, "notes": ["Charges from +1 to −1 were calculated, in a supercell of 48 atoms whose images lie 11.4 Å apart. There, at one mean-value k-point, away from Γ, VASP relaxed twelve defect structures with PBEsol, and then, with r²SCAN, the best at each charge that the defect held. A relaxation stops, often at its first step in the second functional, once it is predicted to gain under 4 meV more in the first or 8 meV in the second, and that gain is counted. One that runs out of steps may have up to 50 meV left. The size correction (after Kumagai and Oba) uses a static permittivity of 10.0 to 14.6 by axis.", "H₂ is taken as no richer than at 1000 K and 1 bar, and all else is at 0 K. Steam and hydrogen's other gaseous compounds are counted only as solids at 0 K, so in a crystal that hydrogen reduces easily the true formation energy is higher.", "Only its likeliest places were calculated, so a lower one may have been missed. Only the nearest neighbours are listed, so longer bonds may be left out.", "The remaining notes are on the crystal's structure and ground state.", "r²SCAN puts Cu's and Ag's filled d levels too high, so such a compound's gap is typically 0.6 to 1.1 eV too narrow, and can close."], "structure": {"cell": {"a": 6.832, "b": 11.562, "c": 7.987, "beta": 115.79}, "sites": [["Ag", "4a", 0, 0.0499, 0], ["Ag", "4a", 0.004, 0.2808, 0.455], ["Te", "4a", 0.0149, 0.3954, 0.9857], ["S", "4a", 0.2308, 0.2287, 0.1007], ["S", "4a", 0.2598, 0.4601, 0.6801], ["S", "4a", 0.281, 0.128, 0.6375]], "relaxed_in": "r²SCAN", "starting_structure": "a measured one from the Crystallography Open Database"}, "values": {"host_band_gap_eV": 2.27, "stable_charges": [1, -1], "further_charges_may_be_stable": true, "transition_levels": [{"charges": "+1/-1", "above_valence_band_eV": 1.36, "below_conduction_band_eV": 0.92}], "formation_energy_with_fermi_level_at_valence_band_top_eV": {"+1": 0.06, "0": 1.43, "-1": 2.77}, "formation_energy_with_fermi_level_in_mid_gap_eV": 1.19, "growth_for_these_energies": {"favours_the_defect": "most", "chemical_potentials_from_elements_at_0_K_eV": {"H": -0.71}, "in_equilibrium_with": ["H₂ gas at 1000 K and 1 bar"]}, "capture_of_a_carrier": {"charge_before": -1, "captures": "hole", "zero_phonon_line_eV": 1.34, "relaxation_energy_eV": 0.34, "mean_phonon_energy_meV": 23, "huang_rhys_factor": null, "classical_barrier_to_nonradiative_capture_eV": 0.75, "emission_peak_if_radiative_eV": 1.01, "emission_width_at_300_K_eV": 0.32}}, "ground_state": {"method": "r²SCAN", "program": "our DFT code", "energy_above_hull_meV_per_atom": 0, "magnetic_order": "none"}, "notes_on_the_results": {"notes": ["Aligned by the mean electrostatic potential, HSE06's valence-band top lies 0.47 eV below r²SCAN's, and its conduction-band bottom 0.23 eV above r²SCAN's, whose gap is 1.57 eV with the supercell's settings. These values leave out spin–orbit coupling, which narrows the ground state's gap by 0.04 eV. Unless it is said below, a deep level stays put while those edges move, so its depth changes by that edge's shift.", "The level (+1/−1) takes more than one electron at once, but there the charge 0 lies 0.01 eV higher, so near that a negative U isn't shown.", "At a charge of +1, it has 1 S at 1.36 Å. At a charge of −1, it has 1 S at 1.35 Å.", "At a charge of −1 the defect can capture a hole from the valence-band top, which frees 1.34 eV. The atoms then move, by 9.6 amu^½ Å in mass-weighted distance, and give 0.34 eV to phonons, so the emission peaks at 1.01 eV. Of that relaxation, 0.07 eV is the correction for the cell's size, mostly for the ions' polarisation beyond it. The motion and its forces are only those within the cell. By the forces that set off that motion, the phonons' mean energy is 23 meV, and so the Huang–Rhys factor is 15. That makes the band 0.21 eV wide at half its height in the cold, and 0.32 eV at 300 K. The two states' parabolas cross 0.75 eV up, which is the classical barrier to capture without light. Any error in HSE06's gap passes into these energies. This capture is at the level (0/−1), 1.34 eV above the valence-band top and 0.93 eV below the conduction-band bottom. That isn't among the levels above, since the state at a charge of 0 misses being stable by 0.01 eV where it comes nearest. In that state, with one unpaired electron and 70% of the atoms' spin on two Te and one S, it has 1 S at 1.36 Å. Stiff modes rule the phonons' mean energy, and far softer ones the atoms' motion, so that Huang–Rhys factor can't be trusted. In our tests in GaN, this method's emission peaks were 0.15 to 0.9 eV too low.", "In r²SCAN the lowest state at a charge of −1 came from the proton's own structure, and lies 0.11 eV below the best from the other starting structures. From +1 to that state the H stays bonded to S, and one Te–S bond lengthens from 2.38 to 3.23 Å.", "H is bonded at −1 as it is at +1, so it isn't a hydride there, and the two electrons are on the host."], "on_the_method": {"known_error": "This sort of defect wasn't checked systematically, but donors' levels deeper than 0.1 eV were 0.4 eV from measured ones on average, and anion vacancies' 0.6 eV; formation energies were 0.5 eV off for Schottky and Frenkel pairs, nearly all in halides, and a like calculation of neutral oxygen vacancies was 0.8 eV off."}}, "run_times": {"this_property": ["Our DFT code, r²SCAN single point (12 atoms, 36 k-points): 12 s on 4 vCPUs (Intel Xeon).", "Our DFT code, HSE06 single point with band energies (12 atoms, 36 k-points, bands at 3 k-points): 1.9 min on 16 vCPUs (Intel Xeon).", "Our DFT code, r²SCAN single point with band energies (12 atoms, 84 k-points, bands at 4 k-points): 25 s on 4 vCPUs (Intel Xeon).", "Our DFT code, r²SCAN DFPT Γ-point phonons, permittivity and Born charges with their ground state (12 atoms, 63 k-points, further k-points of its own for the field's response): 84 s on 16 vCPUs (AMD EPYC).", "pydefect, finite-size charge corrections, 14 runs: 2 to 3 s each on 4 vCPUs, summing to 35 s.", "Its runs, timed or not, include those on the perfect crystal, and any on an element, but not those behind its hull of competing phases."]}}